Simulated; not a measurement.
{"formula": "Cu2Al2SeS3", "space_group": "C2", "property": "point defect", "of": {"defect": "Se vacancy"}, "method": {"name": "HSE06 supercell at one k-point, with the atoms held where r²SCAN left them after a search in PBEsol, and corrected for its size", "program": "VASP 6.6.1, with our DFT code for the band gap and the permittivities, and pydefect 0.10.1 for the correction", "known_error": "Seven anion vacancies' levels were 0.5 eV from measured ones on average."}, "notes": ["Charges from +2 to −4 were calculated, in a supercell of 48 atoms whose images lie 10.0 Å apart. There, at one mean-value k-point, away from Γ, VASP relaxed 19 defect structures with PBEsol, and then, with r²SCAN, the best at each charge that the defect held. A relaxation stops, often at its first step in the second functional, once it is predicted to gain under 4 meV more in the first or 8 meV in the second, and that gain is counted. One that runs out of steps may have up to 50 meV left. The size correction (after Kumagai and Oba) uses a static permittivity of 8.1 to 8.4 by axis.", "Only the nearest neighbours are listed, so longer bonds may be left out.", "The remaining notes are on the crystal's structure and ground state.", "r²SCAN puts Cu's and Ag's filled d levels too high, so such a compound's gap is typically 0.6 to 1.1 eV too narrow, and can close."], "caution": "Some of these results are doubtful; see the notes after them.", "structure": {"cell": {"a": 11.871, "b": 5.365, "c": 5.369, "beta": 116.57}, "sites": [["Cu", "4c", 0.1321, 0, 0.8676], ["Al", "4c", 0.1274, 0.5205, 0.3839], ["Se", "2a", 0, 0.2625, 0], ["S", "2b", 0, 0.7578, 0.5], ["S", "4c", 0.2501, 0.2652, 0.7413]], "relaxed_in": "r²SCAN", "starting_structure": "a calculated one from the Open Quantum Materials Database"}, "values": {"host_band_gap_eV": 2.85, "stable_charges": [2, 0, -1, -2], "transition_levels": [{"charges": "+2/0", "above_valence_band_eV": 0.65, "below_conduction_band_eV": 2.2}, {"charges": "0/-1", "above_valence_band_eV": 1.92, "below_conduction_band_eV": 0.93}, {"charges": "-1/-2", "above_valence_band_eV": 2.56, "below_conduction_band_eV": 0.29}]}, "ground_state": {"method": "r²SCAN", "program": "our DFT code", "energy_above_hull_meV_per_atom": 5, "magnetic_order": "none"}, "notes_on_the_results": {"notes": ["VASP then ran HSE06 on five of the defect's structures and on the perfect cell, with the atoms held. Those are the states that were stable in r²SCAN or might become so, and the hybrid hasn't tested any other charge. The valence-band top is the perfect cell's highest level, moved by r²SCAN's step from its k-point to the true top, and the gap of 2.8 eV is HSE06's by our DFT code.", "As the Fermi level rises through the gap, the defect's charge goes from +2 to 0, then −1, then −2. (+2/0) lies 0.65 eV above the valence-band top and 2.20 eV below the conduction-band bottom. It takes more than one electron at once (negative U), and there the charge +1 lies 0.91 eV higher. (0/−1) lies 1.92 eV above the valence-band top and 0.93 eV below the conduction-band bottom. (−1/−2) lies 2.56 eV above the valence-band top and 0.29 eV below the conduction-band bottom.", "Counting from the valence-band top, the study from r²SCAN's energies, in the same gap, has (+2/0) at 0.70 eV; (0/−1) at 1.99 eV; (−1/−2) at 2.66 eV.", "At a charge of +2, one Al atom nearby moves 1.0 Å away from the site, and then has 3 S at 2.20 to 2.24 Å, while one other Al atom moves 1.0 Å away from the site. At a charge of 0, one Cu atom nearby moves 1.0 Å towards the site, and then has 1 Cu at 2.49 Å, 3 S at 2.50 to 2.72 Å and 2 Al at 2.80 to 2.82 Å, while one other Cu atom moves 1.0 Å towards the site. At a charge of −1, with one unpaired electron and 62% of the atoms' spin on two Al and two Cu, one Cu atom nearby moves 1.2 Å towards the site, and then has 1 Cu at 2.44 Å, 2 S at 2.50 to 2.68 Å and 2 Al at 2.52 to 2.82 Å, while one other Cu atom moves 1.2 Å towards the site. At a charge of −2, one Cu atom nearby moves 1.4 Å towards the site, and then has 2 Al at 2.34 to 2.78 Å, 1 Cu at 2.51 Å and 2 S at 2.64 to 2.74 Å, while one other Cu atom moves 1.1 Å towards the site.", "That near the conduction-band bottom, and at so high a charge, (−1/−2) may not lie in the gap at all, given the error of the correction for the cell's size.", "HSE06 often makes so wide a gap too narrow, by a few tenths of an eV or, in the widest, by over 2 eV, so levels may lie further from one edge or both than is given, and one just inside the true gap may be missed."]}, "run_times": {"this_property": ["Our DFT code, r²SCAN single point (8 atoms, 60 k-points): 7 s on 4 vCPUs (AMD EPYC).", "Our DFT code, HSE06 single point with band energies (8 atoms, 60 k-points, bands at 2 k-points): 55 s on 16 vCPUs (AMD EPYC).", "Our DFT code, r²SCAN single point with band energies (8 atoms, 128 k-points, bands at 4 k-points): 12 s on 4 vCPUs (AMD EPYC).", "Our DFT code, r²SCAN DFPT Γ-point phonons, permittivity and Born charges with their ground state (8 atoms, 96 k-points, further k-points of its own for the field's response): 36 s on 16 vCPUs (AMD EPYC).", "pydefect, finite-size charge corrections, 26 runs: 2 to 3 s each on 4 vCPUs, summing to 62 s.", "Its runs, timed or not, include those on the perfect crystal, and the semilocal search for the defect's structures."]}}